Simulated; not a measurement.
{"formula": "Rb2FeNpO6", "space_group": "Fm-3m", "property": "refractive index and optical absorption", "method": {"name": "r²SCAN+U by independent particles, moved to HSE06's gap, without excitons, local fields, phonons or spin–orbit coupling", "program": "dft", "known_error": "We have no test on magnets, and in our tests on 54 other crystals with direct gaps over 1.2 eV, it missed the refractive index measured below the gap by 3% on average."}, "notes": ["Spin–orbit coupling, which is left out, narrows the band gap by an estimated 0.20 eV, and may move the onsets by as much.", "The onsets share the error of HSE06's gap. In our tests on 44 magnetic insulators of 3d metals, HSE06 missed the measured gap, mostly an edge of absorption, by 0.7 eV on average, and was usually too wide.", "The remaining notes are on the crystal's structure and ground state.", "In our tests on oxides, the gap in r²SCAN with a U missed measured ones by 0.5 eV on average, and was about as often too wide as too narrow.", "With spin–orbit coupling a gap in r²SCAN+U is usually too narrow, so it needn't be nearer the real one than the gap without.", "r²SCAN+U can choose the wrong magnetic order, or give one to a crystal that really has none."], "caution": "Some of these results are doubtful; see the notes after them.", "values": {"refractive_index_at_long_wavelengths": 2.31, "electronic_permittivity": 5.32, "refractive_index_at_589_nm": 2.46, "abbe_number": null, "onset_of_direct_absorption_at_1_per_μm_eV": 3.08, "onset_above_band_gap_eV": 0.66, "onset_of_direct_absorption_at_10_per_μm_eV": 3.49, "direct_absorption_at_589_nm_per_μm": 0, "efficiency_of_an_ideal_solar_cell_0.5_μm_thick_by_direct_absorption_percent": 4.6}, "structure": {"cell": {"a": 8.215}, "sites": [["Rb", "8c", 0.25, 0.25, 0.25], ["Fe", "4a", 0, 0, 0], ["Np", "4b", 0.5, 0.5, 0.5], ["O", "24e", 0.2524, 0, 0]], "relaxed_in": "r²SCAN+U (U = 2.5 eV on Fe)", "starting_structure": "a calculated one from the Alexandria database"}, "ground_state": {"method": "r²SCAN+U", "program": "dft", "energy_above_hull_meV_per_atom": 103, "magnetic_order": "antiferromagnetic"}, "notes_on_the_results": {"notes": ["Every transition is moved up by 1.61 eV, which makes the least direct gap 2.43 eV, as in HSE06. That is also its band gap, to within 0.02 eV.", "The transition across r²SCAN+U's least direct gap is forbidden or nearly so: its Kane energy 2|p|²/m is under 0.01 eV. No transition at that point up to 3.0 eV higher has a mean Kane energy of 1 eV.", "Direct absorption that is under 1 per μm, but can still matter in a thick piece, begins at the least direct gap of 2.43 eV.", "The polarisations' onsets lie close together: their spread, from where one reaches 1 per μm to where all do, is 0.01 eV.", "Up to 9 eV, the mean ε₂, smoothed by 0.1 eV, has peaks of 7.1 at 3.8 eV, 6.4 at 4.3 eV and 7.2 at 5.8 eV.", "The mean index rises by 0.1491 from 656 to 486 nm, for an Abbe number of 9.8, which doesn't count, since the crystal absorbs at or near those wavelengths.", "Sunlight (AM1.5G) offers 7.2 mA/cm² above the band gap of 2.42 eV, of which a film 500 nm thick on a mirror, with no reflection at its front, absorbs 2.4. With only the radiative loss of a perfect absorber with that gap, a film's efficiency would be 4.6%. That is as uncertain as the absorption near the edge.", "The shift exceeds the gap that it corrects, so the strength of the absorption near the edge is uncertain. Where that absorption is strong, the index is uncertain too, even at long wavelengths. In a magnet one shift for all transitions is crude, and those within an ion's own shell, which colour many such crystals, are missing. Its magnetic order, with its orbitals, has less symmetry than the given structure, and so adds to any difference between polarisations. Domains, or warmth, would average that part out. If p, d or f levels of Np form a band edge, spin–orbit coupling mixes them, which can brighten a weak or forbidden transition, though not one that parity forbids. r²SCAN+U misplaces the f levels of Np, so the transitions from or to them are unreliable.", "The order of its spins splits polarisations that the given structure makes alike, so the spread of the onsets is unsure, and the birefringence may owe something to that order."]}, "run_times": {"this_property": ["HSE06 single point with band energies (20 atoms, 32 k-points, bands at 2 k-points, spin-polarised): 3.6 min on 16 vCPUs (Intel Xeon).", "r²SCAN+U single point with independent-particle optics, 2 runs (20 atoms, 216 k-points, spin-polarised): 47 s (1 k-point for the optics, 60 empty bands) and 14 min (94 empty bands, k·p interpolation between the k-points) on 16 vCPUs (Intel Xeon).", "Together these used 4.8 vCPU-hours."]}}